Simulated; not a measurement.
{"material": "amorphous SiO₂/largely crystalline HfO₂ with an oxide layer of 75% Ti and 25% Be", "family": "dipole layers between amorphous silica and largely crystalline hafnia", "design": {"dopant": "Ti", "codopant": "Be", "share": 25}, "added_cations_1e14_per_cm2": {"Be": 1.81, "Ti": 5.44}, "method": "Learned potentials made this structure. NEP89 quenched the two films, and PET-MAD relaxed them, and then, with every mass set to 25 u, melted the middle of the stack at 5000 K, held it at 3200 K for 4.5 ps, cooled it to 1400 K in 9 ps and then to 100 K, and relaxed it. r²SCAN at 500 eV (PAW, Γ point, dipole correction) then relaxed it for up to 12 steps, towards 0.12 eV/Å. Atoms tagged 0 stayed where the potentials put them, and those tagged 2 moved as one body. The undoped stacks' and crystalline oxides' values were calculated beforehand in the DFT code, with the same PAW files. A threshold shift is the vacuum step of a blank, which is the same stack with a layer of HfO₂, less this stack's.", "check_against_measurements": "This method missed its check: for six elements, differences between mean shifts were 0.32 V off, where 0.25 was allowed and predicting no change gives 0.44. That supports a large change's direction, and not its size. The other quantities are unchecked. No measured shift was compared for Be. Measured with Ti alone, in other stacks: about +0.25 V for 1 nm of its oxide (Maeng et al., Applied Physics Letters 96, 082905, 2010).", "limits": "There is no silicon channel, gate metal or fixed charge, and the layer was put at the interface by hand. The potentials have no explicit long-range electrostatics. PET-MAD's energies favour large dipoles more than r²SCAN's do, so it probably exaggerates differences between layers. The slab's free faces can set its gap. The melt's height is fixed by an assumed volume for each oxide, which the added thickness mostly repeats.", "note": "This is one small glass. Its step scatters from glass to glass by 0.6 to 1.2 V, depending on the layer, so only the mean of many is a prediction. A state's shares are as the DFT code divides it among the atoms, and another division would give other shares.", "zero_of_the_shifts": "The blank only adds HfO₂ to HfO₂, which should shift nothing, yet its vacuum step lies 0.26 ± 0.05 V from that of the stack with no layer, for an unknown cause. So the zero of these shifts is unsure by about that much, and those from the blank were mostly more negative than the measured ones. This layer's mean shift is negative from the blank and positive from the stack with no layer, so the calculation doesn't show which way it moves a threshold.", "threshold_shift_of_all_cells_V": {"mean": -0.066, "standard_error": 0.066, "cells": 126, "mean_from_the_stack_with_no_layer": 0.199}, "r2SCAN": {"vacuum_step_hafnia_less_silica_eV": -1.299, "slab_gap_eV": 3.256, "highest_filled_state_shares": {"Si": 0.02, "O": 0.93, "Hf": 0.01, "Ti": 0.02, "Be": 0.02}, "lowest_empty_state_shares": {"Si": 0.0, "O": 0.21, "Hf": 0.03, "Ti": 0.75, "Be": 0.0}, "threshold_shift_V": -0.542, "largest_force_left_eV_per_angstrom": 0.066, "dopants": {"Be": {"effective_coordination_number": 2.61, "oxygen_bond_angstrom": 1.526, "share_of_its_oxygens_on_Si": 0.5, "share_of_its_oxygens_on_Hf": 0.17}, "Ti": {"effective_coordination_number": 3.99, "oxygen_bond_angstrom": 1.845, "share_of_its_oxygens_on_Si": 0.21, "share_of_its_oxygens_on_Hf": 0.71}}, "Si_O_Si_bridges": 43, "oxygens_on_one_Si": 10, "O_O_bonds": 0}, "structure_from_the_learned_potentials": {"cell_angstrom": [10.5, 10.5, 29.0], "elements": "Si O O O O Si Si O O O Si O Si O O Si Si O Si Si O O O O O O O Si O O Si O O O O O O O Si O Si Si O O Si O Si O O O O Si O O O O Si O O O Si O O Si O O Si O O Si Si Si O O O O Hf O O Hf Hf O O O O O Hf O O O O O Hf O O O Hf O O O O O O Hf O O Hf Hf Hf O O O O O Hf O O Hf Hf Hf O O Hf O O Hf O O O O Hf Hf O O Hf O Hf O Hf Hf O Hf Hf O Ti Ti O Ti Ti O Be Be O O Ti O O O O O O O O Ti O O", "tags": "1111101001001000110101010100110100111100100110101001001000011110010110111121112112111211121211222122111121221212211111122222212121221122221222221111111111111111111111", "positions_angstrom": [[8.741, 3.477, 12.685], [6.738, 9.404, 12.315], [10.482, 10.002, 12.292], [3.577, 8.143, 16.555], [5.952, 6.985, 11.491], [1.683, 9.349, 6.084], [9.154, 6.879, 9.769], [3.358, 4.165, 8.68], [4.925, 0.256, 5.842], [8.209, 7.981, 10.482], [9.61, 0.079, 6.268], [5.833, 0.377, 8.308], [3.444, 1.594, 11.533], [0.012, 7.313, 8.96], [5.95, 8.423, 5.512], [5.747, 9.278, 8.578], [8.348, 1.82, 10.182], [3.694, 2.814, 12.461], [7.364, 8.308, 6.356], [2.885, 6.677, 16.492], [2.105, 6.207, 7.927], [10.337, 3.996, 12.485], [8.967, 1.576, 6.09], [1.598, 3.333, 18.288], [4.511, 8.769, 7.633], [5.541, 9.204, 10.144], [7.072, 8.589, 7.94], [4.584, 9.181, 6.039], [1.324, 0.258, 14.544], [9.849, 1.293, 10.532], [1.116, 0.447, 8.389], [6.887, 8.912, 15.984], [8.209, 4.13, 6.781], [3.106, 8.949, 5.361], [3.47, 7.36, 12.609], [7.127, 0.843, 10.631], [8.214, 3.088, 11.201], [4.638, 0.494, 11.819], [8.014, 2.541, 7.012], [8.266, 6.064, 8.681], [7.231, 7.917, 11.799], [0.682, 6.831, 7.556], [0.907, 7.991, 6.478], [1.89, 1.163, 11.778], [5.986, 10.355, 11.233], [1.533, 2.036, 8.374], [0.386, 9.68, 13.845], [8.243, 2.182, 8.584], [1.428, 4.976, 10.239], [2.145, 10.183, 7.396], [6.48, 2.259, 6.605], [0.598, 0.433, 11.146], [10.131, 0.107, 7.826], [10.202, 5.732, 6.9], [0.179, 2.027, 16.238], [7.892, 6.78, 6.187], [8.597, 5.654, 7.131], [3.987, 2.076, 7.414], [8.492, 9.428, 5.949], [9.685, 5.986, 11.019], [2.166, 7.037, 13.502], [3.738, 6.179, 10.29], [8.793, 6.966, 15.639], [5.31, 1.259, 7.046], [0.48, 10.253, 5.39], [3.606, 1.893, 9.953], [3.064, 2.584, 8.612], [1.209, 10.214, 9.824], [4.799, 5.124, 12.768], [2.675, 5.5, 9.247], [4.492, 6.355, 11.773], [0.484, 5.202, 11.525], [5.419, 3.432, 17.904], [0.126, 5.064, 15.213], [1.925, 9.326, 21.825], [0.475, 8.089, 16.777], [8.747, 2.297, 15.899], [7.102, 1.211, 16.294], [8.924, 9.326, 21.824], [7.125, 10.021, 17.751], [3.693, 9.81, 17.893], [3.676, 9.0, 23.638], [5.521, 8.791, 18.167], [2.478, 6.408, 14.961], [0.126, 0.182, 19.978], [1.921, 1.353, 21.624], [3.449, 4.236, 18.143], [0.221, 5.39, 19.995], [8.965, 3.082, 17.996], [5.424, 4.074, 21.824], [5.321, 0.77, 17.964], [8.925, 4.078, 21.827], [5.664, 7.335, 16.72], [7.172, 0.234, 19.829], [3.674, 1.307, 23.578], [0.174, 6.559, 23.588], [3.676, 10.439, 22.107], [8.502, 8.515, 18.497], [7.175, 6.558, 23.583], [1.926, 4.078, 21.822], [1.756, 0.188, 17.977], [0.248, 7.855, 19.582], [0.009, 2.699, 19.993], [5.37, 1.837, 19.645], [0.177, 3.748, 23.637], [6.177, 6.494, 14.923], [5.424, 7.854, 23.214], [0.174, 10.441, 22.108], [7.268, 4.344, 18.201], [7.173, 3.748, 23.639], [7.151, 2.784, 19.686], [0.174, 9.002, 23.637], [8.922, 1.354, 21.627], [3.598, 2.784, 19.641], [5.022, 1.981, 16.198], [5.331, 3.346, 14.576], [1.83, 5.998, 17.576], [8.834, 1.549, 19.55], [8.94, 6.817, 19.493], [8.924, 7.854, 23.214], [8.926, 6.605, 21.63], [3.676, 6.558, 23.586], [5.424, 2.602, 23.213], [5.422, 1.353, 21.627], [0.174, 1.308, 23.58], [1.852, 1.542, 19.539], [7.173, 8.999, 23.638], [3.624, 0.272, 19.878], [5.422, 6.601, 21.63], [7.778, 4.671, 13.198], [8.925, 2.603, 23.213], [1.924, 7.855, 23.218], [3.81, 0.454, 16.026], [7.593, 5.338, 19.96], [0.175, 5.193, 22.115], [5.426, 9.324, 21.822], [3.676, 5.192, 22.112], [7.175, 1.307, 23.584], [0.021, 9.387, 18.237], [7.175, 5.19, 22.112], [1.923, 6.605, 21.633], [1.925, 2.603, 23.21], [7.176, 10.441, 22.11], [3.674, 3.749, 23.638], [1.978, 6.846, 19.627], [0.027, 4.036, 18.746], [9.45, 9.504, 14.614], [8.114, 8.259, 14.686], [1.792, 1.824, 15.474], [2.815, 8.24, 19.064], [0.775, 4.3, 14.036], [4.466, 3.731, 13.273], [1.67, 3.104, 14.31], [9.067, 0.394, 17.835], [10.309, 6.365, 16.373], [1.155, 8.244, 13.711], [3.255, 2.906, 16.517], [6.786, 6.214, 17.768], [9.445, 5.57, 17.886], [7.549, 4.032, 16.008], [4.204, 5.758, 16.867], [1.368, 5.781, 12.777], [3.3, 5.476, 19.794], [6.584, 4.801, 14.538], [8.11, 7.457, 13.057], [8.813, 2.401, 13.891]]}, "structure_after_r2SCAN": {"cell_angstrom": [10.5, 10.5, 29.0], "elements": "Si O O O O Si Si O O O Si O Si O O Si Si O Si Si O O O O O O O Si O O Si O O O O O O O Si O Si Si O O Si O Si O O O O Si O O O O Si O O O Si O O Si O O Si O O Si Si Si O O O O Hf O O Hf Hf O O O O O Hf O O O O O Hf O O O Hf O O O O O O Hf O O Hf Hf Hf O O O O O Hf O O Hf Hf Hf O O Hf O O Hf O O O O Hf Hf O O Hf O Hf O Hf Hf O Hf Hf O Ti Ti O Ti Ti O Be Be O O Ti O O O O O O O O Ti O O", "tags": "1111101001001000110101010100110100111100100110101001001000011110010110111121112112111211121211222122111121221212211111122222212121221122221222221111111111111111111111", "positions_angstrom": [[8.762, 3.554, 12.638], [6.759, 9.437, 12.305], [10.5, 10.064, 12.26], [3.577, 8.322, 16.392], [5.989, 7.033, 11.437], [1.683, 9.349, 6.084], [9.147, 6.902, 9.751], [3.358, 4.165, 8.68], [4.925, 0.256, 5.842], [8.229, 8.048, 10.426], [9.61, 0.079, 6.268], [5.833, 0.377, 8.308], [3.464, 1.62, 11.502], [0.012, 7.313, 8.96], [5.95, 8.423, 5.512], [5.747, 9.278, 8.578], [8.345, 1.854, 10.179], [3.776, 2.887, 12.342], [7.364, 8.308, 6.356], [2.906, 6.85, 16.375], [2.105, 6.207, 7.927], [10.366, 4.052, 12.463], [8.967, 1.576, 6.09], [1.581, 3.516, 18.147], [4.511, 8.769, 7.633], [5.542, 9.237, 10.147], [7.072, 8.589, 7.94], [4.584, 9.181, 6.039], [1.379, 0.346, 14.468], [9.853, 1.34, 10.513], [1.116, 0.447, 8.389], [6.907, 9.05, 15.833], [8.209, 4.13, 6.781], [3.106, 8.949, 5.361], [3.491, 7.482, 12.514], [7.117, 0.894, 10.649], [8.23, 3.149, 11.163], [4.628, 0.5, 11.841], [8.014, 2.541, 7.012], [8.266, 6.064, 8.681], [7.264, 7.966, 11.749], [0.682, 6.831, 7.556], [0.907, 7.991, 6.478], [1.89, 1.26, 11.743], [5.983, 10.39, 11.236], [1.533, 2.036, 8.374], [0.431, 9.764, 13.802], [8.243, 2.182, 8.584], [1.427, 4.983, 10.222], [2.145, 10.183, 7.396], [6.48, 2.259, 6.605], [0.609, 0.5, 11.124], [10.131, 0.107, 7.826], [10.202, 5.732, 6.9], [0.226, 2.173, 16.097], [7.892, 6.78, 6.187], [8.597, 5.654, 7.131], [3.987, 2.076, 7.414], [8.492, 9.428, 5.949], [9.67, 6.012, 11.002], [2.196, 7.132, 13.409], [3.748, 6.222, 10.244], [8.819, 7.1, 15.533], [5.31, 1.259, 7.046], [0.48, 10.253, 5.39], [3.637, 1.851, 9.916], [3.064, 2.584, 8.612], [1.218, 10.236, 9.829], [4.778, 5.229, 12.712], [2.675, 5.5, 9.247], [4.506, 6.447, 11.708], [0.487, 5.258, 11.498], [5.422, 3.61, 17.772], [0.166, 5.15, 15.146], [1.893, 9.524, 21.656], [0.499, 8.264, 16.613], [8.766, 2.374, 15.849], [7.061, 1.338, 16.144], [8.892, 9.524, 21.655], [7.107, 10.191, 17.59], [3.691, 9.981, 17.738], [3.644, 9.198, 23.469], [5.52, 8.96, 18.003], [2.532, 6.493, 14.856], [0.086, 0.364, 19.795], [1.889, 1.552, 21.455], [3.442, 4.403, 18.01], [0.202, 5.593, 19.846], [8.981, 3.261, 17.857], [5.392, 4.273, 21.655], [5.296, 0.931, 17.822], [8.893, 4.276, 21.658], [5.682, 7.492, 16.57], [7.164, 0.424, 19.655], [3.642, 1.505, 23.409], [0.141, 6.758, 23.42], [3.644, 10.637, 21.938], [8.503, 8.73, 18.336], [7.143, 6.756, 23.414], [1.894, 4.276, 21.653], [1.748, 0.369, 17.82], [0.238, 8.036, 19.379], [0.004, 2.882, 19.86], [5.375, 2.021, 19.484], [0.145, 3.946, 23.468], [6.188, 6.613, 14.792], [5.392, 8.052, 23.045], [0.142, 10.639, 21.939], [7.266, 4.522, 18.055], [7.141, 3.946, 23.47], [7.159, 2.964, 19.534], [0.142, 9.2, 23.468], [8.89, 1.552, 21.458], [3.588, 2.955, 19.493], [5.027, 2.146, 16.066], [5.351, 3.464, 14.465], [1.834, 6.195, 17.451], [8.833, 1.725, 19.39], [8.912, 7.014, 19.328], [8.892, 8.052, 23.046], [8.894, 6.804, 21.461], [3.644, 6.756, 23.417], [5.392, 2.801, 23.044], [5.39, 1.551, 21.458], [0.142, 1.506, 23.411], [1.847, 1.727, 19.38], [7.141, 9.198, 23.469], [3.602, 0.449, 19.716], [5.39, 6.799, 21.461], [7.811, 4.77, 13.116], [8.893, 2.801, 23.044], [1.892, 8.053, 23.049], [3.778, 0.646, 15.884], [7.57, 5.533, 19.8], [0.143, 5.391, 21.946], [5.394, 9.523, 21.653], [3.643, 5.39, 21.944], [7.143, 1.505, 23.416], [0.016, 9.572, 18.052], [7.143, 5.388, 21.943], [1.891, 6.804, 21.464], [1.893, 2.801, 23.041], [7.144, 10.639, 21.942], [3.642, 3.947, 23.469], [1.965, 7.029, 19.475], [0.021, 4.222, 18.623], [9.493, 9.628, 14.578], [8.148, 8.394, 14.568], [1.847, 1.928, 15.379], [2.824, 8.414, 18.917], [0.818, 4.358, 13.998], [4.488, 3.826, 13.18], [1.78, 3.205, 14.192], [9.062, 0.616, 17.616], [10.348, 6.516, 16.246], [1.184, 8.326, 13.665], [3.265, 3.07, 16.417], [6.844, 6.409, 17.601], [9.457, 5.754, 17.749], [7.565, 4.143, 15.894], [4.222, 5.941, 16.783], [1.388, 5.887, 12.698], [3.279, 5.65, 19.656], [6.607, 4.912, 14.446], [8.188, 7.518, 12.976], [8.811, 2.479, 13.838]]}, "run_times": ["melt and quench of 2 cells with the learned potential PET-MAD, 64 runs (166 atoms): 2,324 to 5,666 s each on 4 vCPUs (AMD EPYC, Intel Xeon).", "r²SCAN relaxation, 128 runs (166 atoms): 115 to 806 s each on 16 vCPUs (AMD EPYC, Intel Xeon).", "HSE06 single point, 4 runs (166 atoms): 637 to 804 s each on 16 vCPUs (AMD EPYC, Intel Xeon)."]}